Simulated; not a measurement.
{"formula": "MgGa2I8", "space_group": "C2/m", "property": "orbital make-up of the electronic states", "method": {"name": "r²SCAN+rVV10, with Löwdin's projections of the states", "program": "our DFT code", "known_error": "In our tests on 61 crystals, our DFT code and VASP agreed within 0.05 eV on a centre and 1 point on a share nine times in ten, but another choice of orbitals often changes a share by 10 to 60% of itself, and typically moves a centre by 0.1 eV, or by 0.3 for an early metal's d and 0.7 for a metal's p."}, "notes": ["Our DFT code projects the states on free atoms' orbitals, made orthogonal by Löwdin's method, and our own script averages over energy, so counts and shares are approximate.", "A shell's centre is the mean energy of the middle 80% of its filled states, over all its element's atoms, and its marks are the means around their 10% and 90% points. Its count includes its share of the bonds, so a formally empty shell has one too.", "Energies are from the valence-band top, and states are counted down to −17 eV. A shell may have gaps between its marks, so its centre is a mean and needn't be a level. Weight in a distant band can pull a mark far out, and the centre too.", "The shares of the highest filled and the lowest empty state are means over any states that are degenerate with them. Those within 0.3 eV can differ, since a flatter band nearby can outweigh that state.", "The rest of the states lies in shells that aren't named, such as most elements' outer s, or in no orbital, as between the atoms. Most metals' empty p shells aren't projected on, so their neighbours' counts and shares take in part of that weight.", "These states are calculated without spin–orbit coupling, which would split I 5p.", "The remaining notes are on the crystal's structure and ground state.", "The gap of a halide in r²SCAN+rVV10 is typically 25 to 35% too narrow, by our tests.", "With spin–orbit coupling a gap in r²SCAN+rVV10 is usually too narrow, so it needn't be nearer the real one than the gap without."], "caution": "The crystal's structure or ground state is in some doubt; see the notes after the results.", "values": {"filled_shells": {"Ga 4s": {"electrons_per_atom": 1.1, "centre_eV": -6.93, "lower_mark_eV": -12.5, "upper_mark_eV": -5.4}, "Ga 4p": {"electrons_per_atom": 1.8, "centre_eV": null, "lower_mark_eV": null, "upper_mark_eV": -1.9}, "I 5p": {"electrons_per_atom": 5.3, "centre_eV": -1.53, "lower_mark_eV": -3.6, "upper_mark_eV": -0.3}}, "shares_within_0.3_eV_of_the_valence_band_top_percent": {"I 5p": 99, "the rest": 1}, "shares_within_0.3_eV_of_the_conduction_band_bottom_percent": {"I 5p": 47, "Ga 4s": 41, "Ga 4p": 1, "the rest": 12}, "shares_of_the_highest_filled_state_percent": {"I 5p": 99, "the rest": 1}, "shares_of_the_lowest_empty_state_percent": {"I 5p": 46, "Ga 4s": 42, "the rest": 12}}, "structure": {"cell": {"a": 14.522, "b": 8.681, "c": 6.84, "beta": 91.89}, "sites": [["Mg", "2a", 0, 0, 0], ["Ga", "4i", 0.1743, 0, 0.6172], ["I", "4i", 0.1755, 0, 0.2423], ["I", "4i", 0.3397, 0, 0.7384], ["I", "8j", 0.0831, 0.2309, 0.7559]], "relaxed_in": "r²SCAN+rVV10", "starting_structure": "a calculated one from the Open Quantum Materials Database"}, "ground_state": {"method": "r²SCAN+rVV10", "program": "our DFT code", "energy_above_hull_meV_per_atom": 6, "magnetic_order": "none"}, "notes_on_the_results": {"notes": ["Part of Ga 4p lies far down, among the s bands, which pull its lower mark down to −11.9 eV, and can pull its centre too, which comes out at −5.24 eV, so neither is given as a value.", "The remaining notes are on the crystal's structure and ground state.", "The crystal's relaxation moved far from the starting structure."]}, "run_times": {"this_property": ["Our DFT code, r²SCAN+rVV10 single point with density of states (11 atoms, 4×4×4 k-mesh, 8×8×8 k-mesh for the density of states): 42 s on 16 vCPUs (AMD EPYC)."]}}